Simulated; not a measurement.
{"formula": "MgPSe2S", "space_group": "C2/m", "property": "refractive index and optical absorption", "method": {"name": "r²SCAN+rVV10 by independent particles, moved to HSE06's gap, without excitons, local fields, phonons or spin–orbit coupling", "program": "dft", "known_error": "In our tests on 54 crystals with direct gaps over 1.2 eV, it missed the refractive index measured below the gap by 3% on average, while Abbe numbers were about a quarter too high, and absorption near the edge was often only half the measured."}, "notes": ["Local fields would lower the index and the absorption most for light polarised perpendicular to its layers. In our tests on four layered semiconductors, that index less the one within the layers was 0.2 to 0.6 too high, so a large birefringence may be half the real one, and a small one many times too small or of the wrong sign.", "The onsets share the error of HSE06's gap. In our tests on 150 semiconductors to which it gave 1 to 4 eV, HSE06 missed the measured gap by 0.3 eV on average, and was up to about 1 eV too narrow in ionic ones.", "Coordinates of k are in the reciprocal axes of the conventional cell.", "The remaining notes are on the crystal's structure and ground state.", "The gap in r²SCAN+rVV10 is typically 20 to 30% too narrow, by our tests."], "structure": {"cell": {"a": 6.226, "b": 10.993, "c": 6.979, "beta": 105.9}, "sites": [["Mg", "4g", 0, 0.1645, 0], ["P", "4i", 0.4583, 0, 0.8356], ["Se", "8j", 0.2405, 0.3353, 0.259], ["S", "4i", 0.2449, 0, 0.2342]], "relaxed_in": "r²SCAN+rVV10", "starting_structure": "a calculated one, made by putting other elements into a structure from the Materials Project or the Crystallography Open Database and relaxing it with the learned potential PET-OMat"}, "values": {"refractive_index_at_long_wavelengths": 2.44, "electronic_permittivity": 5.93, "refractive_index_at_589_nm": 2.57, "refractive_index_at_589_nm_by_polarisation": {"nearly perpendicular to the ab plane": 2.31, "at 4° from a": 2.66, "along b": 2.7}, "birefringence_at_long_wavelengths": 0.327, "birefringence_at_589_nm": 0.39, "abbe_number": 15, "onset_of_direct_absorption_at_1_per_μm_eV": 3.62, "onset_above_band_gap_eV": 0.48, "onset_of_direct_absorption_at_10_per_μm_eV": 4.04, "direct_absorption_at_589_nm_per_μm": 0, "efficiency_of_an_ideal_solar_cell_0.5_μm_thick_by_direct_absorption_percent": 1.2}, "ground_state": {"method": "r²SCAN+rVV10", "program": "dft", "energy_above_hull_meV_per_atom": 3, "magnetic_order": "none"}, "notes_on_the_results": {"notes": ["Every transition is moved up by 0.60 eV, which makes the least direct gap 3.15 eV, as in HSE06. That is also its band gap, to within 0.02 eV.", "The transition across r²SCAN+rVV10's least direct gap, at a point near k = (0.3, 1, −0.37), is weak: its Kane energy 2|p|²/m is 0.02 eV, as a mean over polarisations. The first transition at that point whose mean Kane energy is 1 eV or more lies 0.94 eV higher.", "Direct absorption that is under 1 per μm, but can still matter in a thick piece, begins at the least direct gap of 3.15 eV.", "Some polarisation reaches 1 per μm at 3.47 eV, and at 3.71 eV all of them do, a spread of 0.24 eV. The first polarisation lies along b and the last nearly perpendicular to the ab plane, 90° apart.", "Up to 10 eV, the mean ε₂, smoothed, has peaks of 11 at 5.6 eV and 9.2 at 7.6 eV.", "Sunlight (AM1.5G) offers 1.2 mA/cm² above the band gap of 3.13 eV, of which a film 500 nm thick on a mirror, with no reflection at its front, absorbs 0.5. With only the radiative loss of a perfect absorber with that gap, a film's efficiency would be 1.2%."]}, "run_times": {"this_property": ["HSE06 single point with band energies (10 atoms, 45 k-points, bands at 10 k-points): 15 s on 16 vCPUs (AMD EPYC).", "r²SCAN+rVV10 single point with independent-particle optics, 2 runs (10 atoms, 80 k-points): 23 s (1 k-point for the optics, 20 empty bands) and 5.8 min (44 empty bands) on 4 vCPUs (AMD EPYC).", "Together these used 29 vCPU-minutes."]}}